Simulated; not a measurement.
{"formula": "Hf3Ti", "space_group": "Imm2", "property": "relaxed structure and formation energy", "method": {"name": "r²SCAN", "program": "dft", "known_error": "On alloys and other crystals with few anions or none in our tests, it missed measured formation enthalpies by 0.05 eV per atom and volumes by 1.5% on average. Its competing phases and elements may have used any of our builds. Put on one zero, their energies agreed within 0.13 meV per atom in nine of ten, but about one magnetic run in fifty ended in another state."}, "notes": ["A learned potential took the relaxation's first steps, and DFT finished it. No distortion of lower symmetry was looked for, except any that an order of spins or orbitals brings, so the crystal may be unstable against one.", "The values with spin–orbit coupling rest on a further run, with no atom moved. All the others leave it out.", "The hull is built from a list of measured and predicted phases of these elements, in the same method. Most of those were relaxed by a learned potential and then loosely by DFT, which in a few left the potential's cell as it was.", "In our tests the cohesive energies of 22 transition metals missed by 0.4 eV per atom on average, and a compound carries its elements' errors in proportion.", "The states at the Fermi level are averaged over about 0.1 eV.", "A label such as Hf1 counts that element's sites, in the structure's order.", "The formation energy is relative to hcp Hf and ω-Ti (lower in r²SCAN than its usual form)."], "structure": {"cell": {"a": 3.15, "b": 9.89, "c": 5.432}, "sites": [["Hf", "2a", 0, 0, 0], ["Hf", "4d", 0, 0.2456, 0.3427], ["Ti", "2b", 0, 0.5, 0.0124]], "relaxed_in": "r²SCAN", "before_relaxation": {"source": "a calculated one from the Alexandria database", "space_group": "Imm2", "cell": {"a": 3.152, "b": 9.895, "c": 5.432}, "sites": [["Hf", "2a", 0, 0, 0], ["Hf", "4d", 0, 0.2455, 0.3437], ["Ti", "2b", 0, 0.5, 0.0131]]}}, "values": {"formation_energy_eV_per_atom": 0.035, "energy_above_hull_meV_per_atom": 42, "cohesive_energy_eV_per_atom": 5.91, "band_gap_eV": 0.0, "states_at_fermi_level_per_eV_per_atom": 0.72, "unenhanced_sommerfeld_coefficient_mJ_per_K2_per_mol_of_atoms": 1.7, "density_g_per_cm3": 11.45, "volume_Å3_per_atom": 21.15, "magnetic_order": "none", "formation_energy_with_spin_orbit_eV_per_atom": 0.032, "band_gap_with_spin_orbit_eV": 0.0, "states_at_fermi_level_with_spin_orbit_per_eV_per_atom": 0.75, "dimensions_of_bonding": 3, "is_polar": true, "nearest_neighbours_Å": {"Hf–Ti": 3.04, "Hf–Hf": 3.06}, "neighbours": {"Hf1": "8 Hf (2 at 3.06, 4 at 3.09 and 2 at 3.15 Å) and 4 Ti (2 at 3.08 and 2 at 3.20 Å) [anticuboctahedron]", "Hf2": "3 Ti (2 at 3.04 and 1 at 3.09 Å) and 9 Hf at 3.06 to 3.15 Å [anticuboctahedron]", "Ti": "10 Hf at 3.04 to 3.20 Å and 2 Ti at 3.15 Å [anticuboctahedron]"}, "lowest_mixture_of_other_formulas": [{"formula": "Hf", "share_of_atoms": 0.625}, {"formula": "HfTi2", "space_group": "P6/mmm", "share_of_atoms": 0.375, "formation_energy_eV_per_atom": -0.017, "structure_is_from": "OQMD"}], "energy_above_that_mixture_meV_per_atom": 42}, "notes_on_the_results": {"notes": ["Another structure of this formula, one from OQMD in space group P6_3/mmc, lies 9 meV per atom below the crystal. That structure has a formation energy of 0.026 eV per atom and 21.1 Å³ per atom, and is listed with 8 atoms in its primitive cell. On its own mesh of k-points, that structure's gap is zero in r²SCAN.", "No lower state came from starting with parallel or opposed spins."]}, "run_times": {"relaxation_and_ground_state": ["The learned potential PET-MAD, first guess at the structure, which DFT may not use (4 atoms): 14 s on 4 vCPUs (AMD EPYC).", "r²SCAN single point, 8 runs: from 10 s (4 atoms, 120 k-points, spin-polarised) to 1.7 min (8 atoms, 216 k-points, spin-polarised, light settings) on 4 vCPUs (Intel Xeon), summing to 4.3 min.", "r²SCAN single point, 2 runs (8 atoms, 240 k-points, spin-polarised, light settings): 41 to 51 s each on 16 vCPUs (Intel Xeon).", "r²SCAN relaxation (4 atoms, 480 k-points, 5 steps): 20 s on 4 vCPUs (Intel Xeon).", "r²SCAN relaxation (4 atoms, 3,000 k-points, 5 steps): 35 s on 16 vCPUs (Intel Xeon).", "r²SCAN single point with band energies (4 atoms, 540 k-points, bands at 478 k-points): 27 s on 4 vCPUs (Intel Xeon).", "r²SCAN single point with density of states (4 atoms, 1,944 k-points): 33 s on 4 vCPUs (Intel Xeon).", "r²SCAN+SOC single point with density of states (4 atoms, 1,944 k-points): 88 s on 16 vCPUs (Intel Xeon).", "Together these used 81 vCPU-minutes."]}}